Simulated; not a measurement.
{"formula": "RbSb2", "space_group": "C2/m", "property": "orbital make-up of the electronic states", "method": {"name": "r²SCAN+rVV10, with Löwdin's projections of the states", "program": "our DFT code", "known_error": "In our tests on 61 crystals, our DFT code and VASP agreed within 0.05 eV on a centre and 1 point on a share nine times in ten, but another choice of orbitals often changes a share by 10 to 60% of itself, and typically moves a centre by 0.1 eV, or by 0.3 for an early metal's d and 0.7 for a metal's p."}, "notes": ["Our DFT code projects the states on free atoms' orbitals, made orthogonal by Löwdin's method, and our own script averages over energy, so counts and shares are approximate.", "A shell's centre is the mean energy of the middle 80% of its filled states, over all its element's atoms, and its marks are the means around their 10% and 90% points. Its count includes its share of the bonds, so a formally empty shell has one too.", "Energies are from the valence-band top, and states are counted down to −17 eV. A shell may have gaps between its marks, so its centre is a mean and needn't be a level. Weight in a distant band can pull a mark far out, and the centre too.", "The shares of the highest filled and the lowest empty state are means over any states that are degenerate with them. Those within 0.3 eV can differ, since a flatter band nearby can outweigh that state.", "The rest of the states lies in shells that aren't named, such as most elements' outer s, or in no orbital, as between the atoms. Most metals' empty p shells aren't projected on, so their neighbours' counts and shares take in part of that weight.", "These states are calculated without spin–orbit coupling, which would split Rb 4p and Sb 5p.", "The remaining notes are on the crystal's structure and ground state.", "Without spin–orbit coupling, a narrow gap in r²SCAN+rVV10 of a compound of Sb, Te, Hg or Tl can be too wide as well as too narrow."], "values": {"filled_shells": {"Rb 4p": {"electrons_per_atom": 6.0, "centre_eV": -12.32, "lower_mark_eV": -12.5, "upper_mark_eV": -12.2}, "Sb 5s": {"electrons_per_atom": 1.7, "centre_eV": -9.19, "lower_mark_eV": -11.7, "upper_mark_eV": -5.2}, "Sb 5p": {"electrons_per_atom": 3.5, "centre_eV": -2.57, "lower_mark_eV": -6.4, "upper_mark_eV": -0.8}}, "shares_within_0.3_eV_of_the_valence_band_top_percent": {"Sb 5p": 93, "Sb 5s": 1, "the rest": 6}, "shares_within_0.3_eV_of_the_conduction_band_bottom_percent": {"Sb 5p": 66, "Sb 5s": 11, "the rest": 24}, "shares_of_the_highest_filled_state_percent": {"Sb 5p": 96, "the rest": 4}, "shares_of_the_lowest_empty_state_percent": {"Sb 5p": 50, "Sb 5s": 24, "the rest": 26}}, "structure": {"cell": {"a": 13.911, "b": 4.166, "c": 8.592, "beta": 105.25}, "sites": [["Rb", "4i", 0.1637, 0, 0.1993], ["Sb", "4i", 0.0968, 0, 0.6093], ["Sb", "4i", 0.4331, 0, 0.1847]], "relaxed_in": "r²SCAN+rVV10", "starting_structure": "a calculated one from the Materials Project"}, "ground_state": {"method": "r²SCAN+rVV10", "program": "our DFT code", "energy_above_hull_meV_per_atom": 0, "magnetic_order": "none"}, "notes_on_the_results": {"notes": ["The highest energy at which Rb 4p holds most of the states is −12.17 eV, and the next band begins 0.10 eV above that."]}, "run_times": {"this_property": ["Our DFT code, r²SCAN+rVV10 single point with density of states (6 atoms, 256 k-points, 1,372-point k-mesh for the density of states): 33 s on 16 vCPUs (Intel Xeon)."]}}